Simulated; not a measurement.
{"step": "Ir(C2H4)2(Cp)* + O* → Ir(cyclo[CCHCHCHCH])(C2H4)2* + OH*", "covered_by": "O*, 12 in the cell, or 7.4 a nm²", "abbreviations": {"Cp": "cyclopentadienyl, C5H5"}, "face": "Ir(111)", "about": "Part of a network of reactions for the thermal atomic layer deposition of Ir on itself. The slab was cut from the crystal at rev-vdW-DF2's lattice (a = 3.859 Å), and is 11.1 Å thick, with its lowest 67% of atoms held. In rev-vdW-DF2's tests of this slab with Cl, CO and an adatom, a finer k-mesh than the energies' moved an energy of adsorption by up to 0.02 eV (1.0%), a wider cell (where the site was the same) by 0.05 eV (2.3%), and more held layers by 0.06 eV (2.9%), where the percentages are of those energies' mean size.", "method": "Plane-wave PAW DFT in our DFT code. rev-vdW-DF2 made the structures and vibrations, from starts that learned potentials proposed, and r²SCAN+rVV10, optB88-vdW and RPBE are single points on those structures. optB88-vdW is close kin to rev-vdW-DF2, so their agreement shows little. RPBE has no dispersion, so it binds large fragments too weakly, to the slab and to each other. A star marks what is adsorbed. Energies are electronic, with no zero-point energy unless they say so. PET-MAD ran with D3 dispersion. The slab is Ir150, with its lowest 100 atoms held, in a cell of 1.61 nm² by 32.5 Å, with a dipole correction. Its k-mesh is 2×2 shifted for structures and 3×3 shifted for energies, which are extrapolated from a Gaussian smearing of 0.2 eV. Each energy had a search for lower electronic states. rev-vdW-DF2's also tested for a magnet, and the other methods have spin only where it found one. In a bond or a structure the slab's atoms are marked (s) and the layer's (l), and z is from the slab's highest atom under the layer alone. Atoms count as bonded within 1.22 times the sum of their covalent radii plus 0.1 Å, and hollows of different stacking aren't told apart. Wavenumbers are with the slab held still, so by the reduced mass the stretch of a bond to one of its atoms is too low, by up to about half where that atom is much the lighter. The layer is held still too, so the stretch of a heavy atom's bond to one of its light atoms can be several times too low. The layer's copies are spectators, and whatever the equation names is added to them. Every structure has that same count, which stay whole on the slab but are arranged anew, and its energy is taken against the layer alone, as its own search arranged it, which needn't be the lowest way. What is added can squeeze the spectators into the rest of a small cell, which can cost more than on a wide face at this coverage. Only a metal atom that is added, bare or in a complex, may bond to spectators, and not if one of its ligands is their like. Any other bond to one counts as another species, and so as another step. Whether such a layer would form, or last at a process's temperature, isn't tested here. Each reactant and product is at its lowest found, in a cell of its own with the whole layer. But Ir(C2H4)2(Cp)* was sought by landing the free molecule, so a lower form may lie behind a barrier. A path may pass through such a form, and the values still count from the given one.", "the_layer_alone_in_rev-vdW-DF2": {"copies_by_their_bonds": {"O to 3 Ir": 12}}, "search": "The learned potential PET-MAD began 18 scans and 40 guesses with the bonds half made, tried tops in 64 further arrangements of the spectators, and refined the lowest. A further search put DFT's top on the clean face among the spectators. Another search began from a low pose of Ir(C2H4)2(Cp)* that DFT had relaxed. DFT tried only the lowest few paths, and a lower one may exist. Moves between sites, of the spectators too, are taken to be faster than the step.", "known_errors": ["Against 15 barriers of small molecules on Ru, Rh, Ir and NiAl, derived from measurements (three are those of functionals that match molecular beams, one of them RPBE), the mean absolute error was 0.41 eV (46% of the mean size) in rev-vdW-DF2, 0.50 (55%) in r²SCAN+rVV10, 0.35 (39%) in optB88-vdW and 0.16 (18%) in RPBE. On average rev-vdW-DF2 put the 7 from the gas 0.56 eV (77%) too low, the 5 splittings on the surface 0.29 eV (31%) too low and the 3 recombinations 0.28 eV (22%) too high. In rev-vdW-DF2, 29 differences between them of over 0.2 eV (0.87 on average) were 58% off, and 86% had the right sign. So rev-vdW-DF2 missed our pass mark (0.2 eV and 25%, with differences under 50% off and 85% right in sign). RPBE met it. Trends between faces are barely tested. No measured case had a halogen, a precursor or a large ligand, or was on Mo or a silicide.", "In all 26 whole reactions that were checked against tabulated enthalpies (of metal halides, carbonyls and RuO₄), all four methods put the way from the gaseous precursor to the film too far uphill, by a mean 1.6 to 1.9 eV a molecule (47% to 57% of the mean size). Their spread doesn't show this error, and how it's shared among the steps is unknown.", "That check is of clean faces. Among spectators only two values were checked, water's binding among O on Ru and CO's barrier to burning among O on Rh (with 0.44 of a layer, against the measured 0.5), and the mean absolute error was 0.18 eV (20% of the mean size) in rev-vdW-DF2, 0.33 (37%) in r²SCAN+rVV10, 0.18 (21%) in optB88-vdW and 0.27 (30%) in RPBE. These are too few for a pass.", "A lower arrangement may exist. A fragment that is no step's reactant has seldom had such a start.", "Of 161 random states and tops on covered faces, a search twice as long from another seed found one lower by over 0.1 eV for 29 (18%), by 1.12 eV at most, and only a higher one for 25. It found one for 1 of the 2 that had none.", "In 14 random cases with no spin in the narrower cells, VASP's r²SCAN+rVV10 gave the saddles' heights over their two ends within 0.008 eV of this program's on average (1.0% of their mean size), and 0.04 eV at worst."], "outcome": "The top is a saddle that was converged on DFT's forces, with a negative curvature along its mode. DFT relaxations from its two sides gave the structures before and after it. Those could stop at 0.05 eV/Å, so either may be a shelf and no true minimum.", "top_above_the_reactants_eV": {"covered": {"rev-vdW-DF2": 0.82, "r²SCAN+rVV10": 0.95, "optB88-vdW": 0.85, "RPBE": 0.77, "range": "0.18 eV, 21% of their mean size (0.13 eV without RPBE)"}, "clean": {"rev-vdW-DF2": 0.64, "r²SCAN+rVV10": 0.69, "optB88-vdW": 0.65, "RPBE": 0.6}}, "rise_of_the_top_from_the_clean_face_eV": {"rev-vdW-DF2": 0.52, "r²SCAN+rVV10": 0.55, "optB88-vdW": 0.48, "RPBE": 0.81, "range": "0.33 eV, 56% of their mean size (0.07 eV without RPBE)", "signs": "agree"}, "rates": {"about": "By transition-state theory, at kT/h over the highest in free energy of the top and the two sides, with no tunnelling, diffusion or count of equivalent paths. Where two fragments meet, a constant is per site, and is to be multiplied by both coverages. The adsorbate's atoms vibrate harmonically on a rigid slab, with imaginary modes and those under 50 cm⁻¹ raised to that, which understates the entropy of what is loosely bound. They leave out the layer's own vibrations and the entropy of its arrangements. The products apart have no energy here, so no rise to them is counted.", "°C": [200, 300, 400], "forward": {"rev-vdW-DF2_zero_point_change_to_the_top_eV": -0.14, "rev-vdW-DF2_prefactor_over_the_top_at_300_°C_per_s": "2.1e+13", "log10_rate_constant_per_s": {"rev-vdW-DF2": [6.0, 7.4, 8.3], "r²SCAN+rVV10": [4.7, 6.3, 7.4], "optB88-vdW": [5.7, 7.1, 8.1], "RPBE": [6.5, 7.8, 8.7], "range": [1.8, 1.5, 1.3], "range_without_RPBE": [1.3, 1.1, 0.9]}}}, "in_rev-vdW-DF2": {"apart": {"Ir(C2H4)2(Cp)*": "C to 1 Ir", "O*": "O to 3 Ir"}, "along_the_path": {"before": {"eV_against_the_top_on_the_structures_mesh": -0.23, "parting_C16–H17_Å": 1.17, "forming_H17–O24_Å": 2.15, "bonded": "C to 1 Ir; O to 3 Ir"}, "top": {"eV_against_the_top_on_the_structures_mesh": 0.0, "parting_C16–H17_Å": 1.34, "forming_H17–O24_Å": 1.44, "bonded": "C to 1 Ir; O to 2 Ir"}, "after": {"eV_against_the_top_on_the_structures_mesh": -0.67, "parting_C16–H17_Å": 2.35, "forming_H17–O24_Å": 1.03, "bonded": "C to 1 Ir; O to 2 Ir"}}, "at_the_top": {"bonds_to_the_slab_Å": {"C16–Ir(s)": [2.14], "O24–Ir(s)": [2.04, 2.04]}, "own_bonds_Å": {"Ir1–C2": 2.14, "Ir1–C5": 2.14, "C2–C5": 1.42, "Ir1–C8": 2.13, "Ir1–C11": 2.15, "C8–C11": 1.42, "Ir1–C14": 2.22, "Ir1–C16": 2.27, "C14–C16": 1.48, "C16–H17": 1.34, "Ir1–C18": 2.19, "C16–C18": 1.48, "Ir1–C20": 2.29, "C18–C20": 1.43, "Ir1–C22": 2.31, "C14–C22": 1.42, "C20–C22": 1.42}, "bader_charge_e": -0.23, "bader_charges_e": {"Ir1": 0.61, "C2": -0.09, "C5": -0.1, "C8": -0.09, "C11": -0.09, "C14": -0.11, "C16": -0.27, "C18": -0.11, "C20": -0.05, "C22": -0.05, "O24": -0.79}, "work_function_eV": {"the_layer_alone": 6.26, "with_it": 4.98}, "wavenumbers_cm-1": "955i 23 33 58 60 75 121 132 155 181 206 227 238 289 338 357 365 408 420 431 518 534 557 562 642 753 766 804 805 810 811 819 841 862 898 909 913 914 964 971 979 987 994 1023 1049 1081 1098 1178 1179 1185 1188 1201 1256 1327 1392 1396 1425 1428 1474 1484 3009 3015 3022 3025 3084 3086 3107 3109 3122 3135 3143 3154", "to_the_nearest_spectators_Å": ["H15–O(l) 2.42", "H15–O(l) 2.51", "H19–O(l) 2.51"], "structure_Å": "Ir1 0.00 0.00 4.18; C2 -1.34 0.68 5.71; H3 -1.52 -0.09 6.48; H4 -1.04 1.65 6.12; C5 -2.03 0.60 4.47; H6 -2.24 1.51 3.90; H7 -2.73 -0.21 4.28; C8 -0.63 -2.00 4.52; H9 -1.66 -2.07 4.87; H10 -0.41 -2.62 3.64; C11 0.41 -1.69 5.44; H12 0.18 -1.51 6.49; H13 1.42 -2.06 5.26; C14 0.54 1.74 2.92; H15 -0.17 2.53 2.70; C16 0.74 0.52 2.11; H17 -0.41 -0.17 2.08; C18 1.75 -0.23 2.89; H19 2.14 -1.21 2.62; C20 2.21 0.56 3.98; H21 2.98 0.28 4.70; C22 1.47 1.78 4.00; H23 1.56 2.58 4.73; O24 -1.57 -0.83 1.57; Ir(s) 0.69 0.50 -0.03; Ir(s) -2.09 0.34 -0.02; Ir(s) -0.81 -1.89 0.01; O(l) -0.61 4.43 1.27; O(l) -2.07 2.03 1.12; O(l) 0.66 -2.66 1.21"}}, "notes": ["Some of the clean face's values are from a cell of another width."], "run_times": ["a search for a fragment's layers with the learned potential PET-MAD (179 atoms): 2,130 s on 16 vCPUs (AMD EPYC).", "anneals by molecular dynamics, and relaxations with a learned potential, and not DFT (162 atoms): 146 s on one shared H100.", "relaxations with a learned potential, and not DFT (162 atoms): 1 s on one shared H100.", "rev-vdW-DF2 relaxation of a slab in our DFT code, 4 runs (162 atoms): 179 to 242 s each on 16 vCPUs (AMD EPYC).", "a run of our DFT code that needed more memory, 3 runs (162 to 186 atoms): 199 to 844 s each on 16 vCPUs (AMD EPYC, Intel Xeon).", "rev-vdW-DF2 single point on a slab in our DFT code, with a search for lower electronic states, 2 runs (162 atoms): 723 to 805 s each on 32 vCPUs (AMD EPYC, Intel Xeon).", "a search for a fragment's poses with the learned potential PET-MAD (173 atoms): 1,392 s on 16 vCPUs (AMD EPYC).", "a search for a step's saddles with the learned potential PET-MAD, 4 runs (174 to 186 atoms): 1,462 to 3,562 s each on 16 vCPUs (AMD EPYC, Intel Xeon).", "a search for a fragment's poses among spectators with the learned potential PET-MAD (185 atoms): 853 s on 16 vCPUs (Intel Xeon).", "rev-vdW-DF2 search for a saddle and its ends in our DFT code, with the learned potential PET-MAD choosing the steps, 4 runs (186 atoms): 1,142 to 5,507 s each on 16 vCPUs (AMD EPYC, Intel Xeon).", "r²SCAN+rVV10 single point on a slab in our DFT code, with a search for lower electronic states, 2 runs (162 to 186 atoms): 968 to 1,721 s each on 16 vCPUs (AMD EPYC, Intel Xeon).", "optB88-vdW single point on a slab in our DFT code, with a search for lower electronic states, 2 runs (162 to 186 atoms): 267 to 1,388 s each on 16 vCPUs (AMD EPYC, Intel Xeon).", "RPBE single point on a slab in our DFT code, with a search for lower electronic states, 2 runs (162 to 186 atoms): 201 to 290 s each on 16 vCPUs (AMD EPYC).", "rev-vdW-DF2 single point on a slab in our DFT code, with a search for lower electronic states (162 atoms): 91 s on 16 vCPUs (AMD EPYC).", "a run of our DFT code that needed more memory (186 atoms): 1,044 s on 32 vCPUs (AMD EPYC).", "rev-vdW-DF2 single point on a slab in our DFT code, with a search for lower electronic states (186 atoms): 600 s on 60 vCPUs (AMD EPYC).", "rev-vdW-DF2 force constants of an adsorbate by finite differences in our DFT code, 4 runs (186 atoms): 2,682 to 4,800 s each on 16 vCPUs (AMD EPYC, Intel Xeon)."]}